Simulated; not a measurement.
{"formula": "Nb", "space_group": "P6/mmm", "property": "orbital make-up of the electronic states", "method": {"name": "r²SCAN, with Löwdin's projections of the states", "program": "our DFT code", "known_error": "In our tests on 61 crystals, our DFT code and VASP agreed within 0.05 eV on a centre and 1 point on a share nine times in ten, but another choice of orbitals often changes a share by 10 to 60% of itself, and typically moves a centre by 0.1 eV, or by 0.3 for an early metal's d and 0.7 for a metal's p."}, "notes": ["Our DFT code projects the states on free atoms' orbitals, made orthogonal by Löwdin's method, and our own script averages over energy, so counts and shares are approximate.", "A shell's centre is the mean energy of the middle 80% of its filled states, over all its element's atoms, and its marks are the means around their 10% and 90% points. Its count includes its share of the bonds, so a formally empty shell has one too.", "Energies are from the Fermi level, and states are counted down to −17 eV. A shell may have gaps between its marks, so its centre is a mean and needn't be a level. Weight in a distant band can pull a mark far out, and the centre too.", "Densities of states are of both spins, and are converged to about 5%, except beside narrow peaks and in dips. Those at the Fermi level are averaged over about 0.1 eV, so beside a steep edge they take in its tail.", "The rest of the states lies in shells that aren't named, such as most elements' outer s, or in no orbital, as between the atoms. Most metals' empty p shells aren't projected on, so their neighbours' counts and shares take in part of that weight."], "caution": "The crystal's structure or ground state is in some doubt; see the notes after the results.", "structure": {"cell": {"a": 4.886, "c": 2.664}, "sites": [["Nb", "1a", 0, 0, 0], ["Nb", "2d", "1/3", "2/3", 0.5]], "relaxed_in": "r²SCAN", "starting_structure": "a calculated one from the Alexandria database"}, "values": {"filled_shells": {"Nb 4d": {"electrons_per_atom": 4.2, "centre_eV": -1.88, "lower_mark_eV": -3.5, "upper_mark_eV": -0.4}}, "states_at_the_fermi_level_per_eV_per_atom": 0.9, "mean_states_per_eV_per_atom_in_ranges_from_the_fermi_level": {"−1.5 to 0 eV": 1.19, "−0.3 to 0 eV": 1.09, "0 to 0.3 eV": 0.83, "0 to 1.5 eV": 0.92}, "shares_at_the_fermi_level_percent": {"Nb 4d": 88, "the rest": 12}, "states_at_the_fermi_level_per_eV_per_atom_of_its_element": {"Nb 4d": 0.79}}, "ground_state": {"method": "r²SCAN", "program": "our DFT code", "energy_above_hull_meV_per_atom": 189, "magnetic_order": "none"}, "notes_on_the_results": {"notes": ["Within 1.5 eV of the Fermi level the density of states, per eV and atom and averaged over about 0.1 eV, is highest (1.70) at −0.65 eV. It stays above half of that from −1.18 to +0.13 eV. Within 1.5 eV of the Fermi level it is lowest (0.61) at +0.60 eV.", "The remaining notes are on the crystal's structure and ground state.", "Another structure of this formula, a measured one (COD 9008546) in space group Im-3m, lies 189 meV per atom below the crystal."]}, "run_times": {"this_property": ["Our DFT code, r²SCAN single point with density of states (3 atoms, 1,053 k-points, 6,400-point k-mesh for the density of states): 15 s on 4 vCPUs (Intel Xeon)."]}}